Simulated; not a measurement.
{"subject": "Segregation of P in place of W to the coincidence interface of tetragonal WSi2(110) with Ti-terminated TiN(111)", "series": ["Guests in place of W at the coincidence interface of tetragonal WSi2(110) with Ti-terminated TiN(111), in which the guest changes", "P in place of W at the interfaces of WSi2 (C11b), in which the other material or the faces that meet changes"], "method": "Plane-wave PAW r²SCAN, at a cutoff of 510 eV, with no spin–orbit coupling, zero-point energy or entropy. The periodic cell has 135 sites and one guest for every 0.71 nm² of the interface, 9.0 Å from its images. Its size is fixed, and its second interface, whose atoms are held, is 13.6 Å away across the WSi2. The learned potential PET-MAD proposed forms at the interface from 38 starts. r²SCAN relaxed 5 of those forms, mostly the likeliest to be lowest. The perfect crystal, in a cell of 81 sites, was searched likewise. Throughout, the perfect crystal included, the guest replaces one W atom. It may prefer another sort of site, which isn't compared here. A guest beside a vacancy wasn't tried, and a large one may lie lower there. Nor was it tried on the sites of the TiN or inside that, where it may lie lower. Relaxations ran to 0.015 eV/Å, looser than the program's default, on 6 k-points with a Gaussian smearing of 0.25 eV. Each energy is a single point on 35 k-points, at a smearing of 0.15 eV, with a search for lower electronic states, extrapolated to no smearing. In those the program solves a few k-points and interpolates to the rest, which isn't its default, and the search's trials take a coarser mesh. The other cells' meshes are about as dense. The other methods are such single points on r²SCAN's lowest structures, scaled to their own volume of WSi2: PBEsol (480 eV, lengths × 0.9988) and RPBE (480 eV, lengths × 1.011). Neighbours are an element's atoms up to 1.25 times as far as its nearest. A segregation energy is a form's energy less that of the guest's lowest form in the perfect crystal, so a negative one means that the interface binds it. The perfect crystal's lowest form was also relaxed in r²SCAN in a cell of 432 sites. That changes its lowest energy by -0.07 eV in r²SCAN, -0.03 eV in PBEsol and -0.03 eV in RPBE, and the segregation energies count from there. Whether the guest would dissolve or precipitate isn't tested.", "known_errors": "In our tests on 6 cases at interfaces, twice the area moved the lowest segregation energy by 0.04 eV on average (8% of the mean size, and at most 0.11 eV), and the change in the work of separation by 0.07 eV on average (8% of the mean size, and at most 0.18 eV). Harder searches on other potentials found a form over 0.05 eV lower, in the bulk or at the interface, in none of 20 random cases, and on the faces in 4 of 20. None of those tests had a compound wire or SiO2. In MoSi2 and WSi2 a defect's energy can converge slowly with the cell's size. So a weak binding's sign may differ at a lower coverage. ", "lab_check": "Too few measurements could be compared to pass or fail our segregation energies at interfaces. Against the only one, a loosely measured enthalpy at Al's interface with Al₂O₃, r²SCAN bound the guest too weakly, by 57% of the measured size.", "clean_interface": {"method": "r²SCAN", "surface_cells_of_wire_and_partner": [4, 9], "angle_between_their_shortest_lattice_vectors_deg": 0.2, "wire_strain_percent": 0, "partner_principal_strains_percent": [1.2, 0.4], "wire_thickness_A": 13.6, "partner_thickness_A": 9.6, "wire_atoms_in_a_full_layer": 12, "wire_atoms_added_at_the_interface": 0, "wires_outer_layers": [{"atoms": 12, "spacing_from_the_partners_first_layer_A": 2.34}], "pairs_across_the_interface": {"Si-N": {"shortest_A": 3.49}, "Si-Ti": {"shortest_A": 2.46, "within_3.25_A": {"pairs_per_nm2": 19.7, "mean_A": 2.66}}, "W-N": {"shortest_A": 3.62}, "W-Ti": {"shortest_A": 2.55, "within_3.86_A": {"pairs_per_nm2": 26.8, "mean_A": 3.32}}}, "work_of_separation_J_m2": 4.49, "work_of_parting_one_layer_within_the_wire_J_m2": 4.3, "found_by": "learned potentials' searches over translations and the number of the wire's formula units, with the lowest forms relaxed in r²SCAN. The orientation and termination were chosen, and the interface was kept sharp."}, "in_the_perfect_crystal": [{"form": "in place of W", "r²SCAN": {"site_without_the_guest": {"neighbours": "10 Si at a mean 2.61 Å and 4 W at a mean 3.21 Å", "Voronoi_volume_A3": 13.4}, "guest_off_that_site_A": 0.71, "guest_to_neighbours_A": {"Si": [2.26, 2.26, 2.3, 2.66, 2.66], "W": [2.71, 3.34, 3.34]}, "guest_Voronoi_volume_A3": 13.7, "largest_move_of_the_host_A": 0.16, "guest_Bader_charge_e": -1.43, "guest_Hirshfeld_moment_muB": 0.0}, "PBEsol": {"guest_Hirshfeld_moment_muB": 0.0}, "RPBE": {"guest_Hirshfeld_moment_muB": 0.0}}], "at_the_interface": [{"form": "in place of W, 1.5 Å from the plane (the roomiest site)", "such_places_per_nm2": 1.41, "r²SCAN": {"site_without_the_guest": {"neighbours": "1 Ti at a mean 2.55 Å, 8 Si at a mean 2.64 Å and 2 W at a mean 3.21 Å", "Voronoi_volume_A3": 14.5}, "guest_off_that_site_A": 0.67, "guest_to_neighbours_A": {"Si": [2.32, 2.35, 2.53, 2.57, 2.6], "Ti": [2.59], "W": [2.6]}, "guest_Voronoi_volume_A3": 14.3, "largest_move_of_the_host_A": 0.38, "guest_Bader_charge_e": -1.4, "guest_Hirshfeld_moment_muB": 0.0, "segregation_energy_eV": -3.83}, "PBEsol": {"guest_Hirshfeld_moment_muB": 0.0}, "RPBE": {"guest_Hirshfeld_moment_muB": 0.0}}, {"form": "in place of W, 0.6 Å from the plane", "such_places_per_nm2": 2.82, "r²SCAN": {"site_without_the_guest": {"neighbours": "8 Si at a mean 2.60 Å, 4 Ti at a mean 3.14 Å and 2 W at a mean 3.20 Å", "Voronoi_volume_A3": 14.1}, "guest_off_that_site_A": 0.97, "guest_to_neighbours_A": {"Si": [2.25, 2.32, 2.63], "Ti": [2.38, 2.45, 2.56]}, "guest_Voronoi_volume_A3": 14.1, "largest_move_of_the_host_A": 0.23, "guest_Bader_charge_e": -1.63, "guest_Hirshfeld_moment_muB": 0.0, "segregation_energy_eV": -2.64}}, {"form": "in place of W, 0.6 Å from the plane", "such_places_per_nm2": 1.41, "r²SCAN": {"site_without_the_guest": {"neighbours": "8 Si at a mean 2.58 Å, 4 Ti at a mean 3.19 Å and 2 W at a mean 3.16 Å", "Voronoi_volume_A3": 14.0}, "guest_off_that_site_A": 1.02, "guest_to_neighbours_A": {"Si": [2.2, 2.47, 2.47], "Ti": [2.4, 2.4, 2.55]}, "guest_Voronoi_volume_A3": 14.0, "largest_move_of_the_host_A": 0.29, "guest_Bader_charge_e": -1.58, "guest_Hirshfeld_moment_muB": 0.0, "segregation_energy_eV": -2.35}}, {"form": "in place of W, 2.8 Å from the plane (the tightest site)", "such_places_per_nm2": 1.41, "r²SCAN": {"site_without_the_guest": {"neighbours": "10 Si at a mean 2.60 Å and 4 W at a mean 3.20 Å", "Voronoi_volume_A3": 13.3}, "guest_off_that_site_A": 0.91, "guest_to_neighbours_A": {"Si": [2.23, 2.3, 2.31, 2.57, 2.57], "W": [2.7, 2.71]}, "guest_Voronoi_volume_A3": 13.6, "largest_move_of_the_host_A": 0.46, "guest_Bader_charge_e": -1.42, "guest_Hirshfeld_moment_muB": 0.0, "segregation_energy_eV": -0.45}}], "lowest_form": {"segregation_energy_eV": {"r²SCAN": -3.83, "PBEsol": -3.45, "RPBE": -3.29}, "agreement": "The methods agree on the sign. In r²SCAN, PBEsol and RPBE the interface binds the guest. They span 0.54 eV, or 14% of the largest."}, "cohesion": {"method": "The cell is parted between its two materials by 13 Å of vacuum, with a dipole correction, and relaxed. The change in the work of separation is the guest's energy on the faces less that in its lowest form at the interface (Rice and Wang's measure), so a positive one strengthens it and a negative one embrittles it. This is ideal brittle parting, with no plasticity, and it matters only as far as the guest gathers there. r²SCAN relaxed 3 forms on the faces, all but one from the potential. The two materials stay joined at the cell's second interface.", "lab_check": "This sort missed its lab check, of the sign of a guest's effect on adhesion. With the guest in the lowest form that counted on either face, r²SCAN (in some cases r²SCAN+rVV10) had the right sign in 12 of 13 cases where it lowers a measured adhesion, and in 6 of 11 where it raises one (3 of 11 before we found values on oxides' faces unsound, and stopped counting them). With the guest kept on the wire's face those were 9 of 13 and 9 of 11. Most of the measurements are loose, and a bare face can be far more reactive than a real one.", "doubts": ["Some of these results are doubtful; see the notes after them."], "with_the_guest_on_the_face_of_the_wire": {"form": "1.7 Å beyond the outermost plane of the face of WSi2, with one W site left empty 3.3 Å away", "r²SCAN": {"site_without_the_guest": {"neighbours": "8 Si at a mean 2.58 Å and 2 W at a mean 3.15 Å"}, "guest_off_that_site_A": 3.29, "guest_to_neighbours_A": {"Si": [2.21, 2.21], "W": [2.63]}, "largest_move_of_the_host_A": 0.12, "guest_Bader_charge_e": -1.33, "guest_Hirshfeld_moment_muB": 0.0, "change_in_work_function_eV": 0.57, "segregation_energy_eV": -6.0}, "PBEsol": {"guest_Hirshfeld_moment_muB": 0.0}, "RPBE": {"guest_Hirshfeld_moment_muB": 0.0}, "change_in_work_of_separation_eV_per_guest": {"r²SCAN": -2.17, "PBEsol": -1.83, "RPBE": -2.09}, "at_this_coverage": {"r²SCAN": {"J_m2": -0.49, "percent_of_the_clean_work": -10.9}}, "agreement": "The methods agree on the sign. In r²SCAN, PBEsol and RPBE it lowers the work of this parting, which isn't the easiest. They span 0.34 eV, or 16% of the largest."}, "with_the_guest_on_the_face_of_the_other_material": {"form": "1.8 Å beyond the outermost plane of the face of TiN, with one W site left empty on the other face", "r²SCAN": {"site_without_the_guest": {"neighbours": "8 Si at a mean 2.58 Å and 2 W at a mean 3.15 Å"}, "guest_to_neighbours_A": {"Ti": [2.42, 2.43, 2.46], "N": [3.33, 3.37, 3.37]}, "largest_move_of_the_host_A": 0.09, "guest_Bader_charge_e": -1.33, "guest_Hirshfeld_moment_muB": 0.07, "change_in_work_function_eV": 0.3, "segregation_energy_eV": -6.57}, "PBEsol": {"guest_Hirshfeld_moment_muB": 0.0}, "RPBE": {"guest_Hirshfeld_moment_muB": 0.01}, "change_in_work_of_separation_eV_per_guest": {"r²SCAN": -2.74, "PBEsol": -2.41, "RPBE": -2.56}, "at_this_coverage": {"r²SCAN": {"J_m2": -0.62, "percent_of_the_clean_work": -13.8}}, "agreement": "The methods agree on the sign. In r²SCAN, PBEsol and RPBE it lowers the work of separation of the interface. They span 0.33 eV, or 12% of the largest."}, "notes_on_the_results": {"doubts": ["In r²SCAN, PBEsol and RPBE, on the faces, the cell without the guest is magnetic, and the guest can change its moments.", "The clean WSi2 parts more easily within itself, so this isn't where the joint would break, and its own atoms may also gain by staying on the other face."]}}, "structure": {"about": "The lowest form at the interface, relaxed in r²SCAN, in Å, from the guest outwards. The interface is normal to z.", "cell": [[9.029, 0.0, 0.0], [4.46, 7.851, 0.0], [1.113, 0.648, 23.214]], "atoms": "P 0.00 0.00 0.00; Si 1.23 0.05 -1.97; Si 0.00 2.27 0.63; Si -1.04 -1.25 -1.93; Si 2.37 0.82 0.59; Ti 0.03 -0.56 2.53; Si -2.38 0.86 0.58; W -1.10 1.38 -1.91; Si 2.35 -1.99 0.52; Si 0.13 -3.23 0.49; Si -2.49 -2.04 0.69; W 1.21 -2.56 -1.91; Si 1.16 2.70 -1.91; Ti -1.48 2.05 2.76; Ti 1.53 2.05 2.75; Si -3.33 0.08 -1.88; N 0.03 1.15 3.84; W -2.24 3.33 0.26; W 2.28 3.34 0.31; Ti -2.96 -0.56 2.72; Ti 3.02 -0.57 2.70; Si 3.44 -1.23 -1.90; W 3.40 1.37 -1.95; W 0.06 -0.57 -4.18; N -1.43 -1.42 3.84; N 1.52 -1.42 3.83; Ti -1.42 -3.16 2.70; Si -1.05 -3.85 -1.88; Ti 1.56 -3.16 2.73; W -3.26 -2.51 -1.90; W -4.51 -0.55 0.31; Si 0.02 2.04 -4.19; Si -2.20 0.74 -4.18; Si 2.31 0.75 -4.23; Si 4.54 2.09 0.13; N -2.98 1.18 3.85; N 3.04 1.17 3.85; Si -2.20 -1.88 -4.20; Si 2.31 -1.88 -4.19; Ti -1.45 0.30 5.04; Si 0.07 -3.18 -4.19; Ti 1.52 0.29 5.03; Ti 0.05 -2.30 5.04; Si -4.54 -3.19 0.09; Ti 4.52 2.03 2.62; N -1.48 3.81 3.84; N 1.51 3.81 3.85; W -2.24 3.36 -4.19; W 2.27 3.36 -4.18; Ti 0.01 2.94 5.05; Ti -4.43 -3.17 2.58; N -4.47 -1.45 3.84; W -4.46 -0.58 -4.19; Ti -2.96 -2.32 5.04; N 0.05 -0.56 6.30; Ti 3.07 -2.32 5.04; Si 4.53 2.03 -4.19; Ti 3.05 2.92 5.01; Si 1.17 0.08 -6.47; Si 5.68 2.69 -1.97; Si -1.06 -1.21 -6.46; W -1.09 1.39 -6.45; N -1.47 2.06 6.28; N 1.52 2.06 6.27; Ti 4.55 0.32 5.01; Si -4.42 -3.18 -4.19; N -2.96 -0.58 6.27; N 3.05 -0.58 6.27; W 1.19 -2.53 -6.46; N 4.53 3.80 3.83; Si -5.58 -3.87 -1.98; Si 1.17 2.70 -6.47; N -1.45 -3.17 6.27; N 1.58 -3.17 6.27; Si -3.35 0.09 -6.47; Si 3.45 -1.21 -6.47; W 3.42 1.39 -6.46; Si -1.06 -3.85 -6.48; Ti 0.03 1.17 7.57; W -3.32 -2.53 -6.45; Ti -1.44 -1.43 7.55; Ti 1.55 -1.44 7.56; N 4.54 2.05 6.25; Ti -2.96 1.17 7.48; Ti 3.02 1.17 7.48; N -4.45 -3.18 6.28; Ti 6.02 2.92 5.02; Ti -1.49 3.79 7.52; Ti 1.52 3.80 7.52; W 0.06 -0.56 -8.71; Ti -4.46 -1.44 7.52; N -1.47 0.31 8.74; N 1.55 0.31 8.73; Si 0.03 2.05 -8.76; Si 5.67 2.70 -6.46; N 0.06 -2.32 8.74; Si -2.22 0.74 -8.75; Si 2.31 0.75 -8.80; Si -2.21 -1.88 -8.70; N 0.02 2.92 8.74; Si 2.32 -1.87 -8.76; Si 0.07 -3.19 -8.75; Si -5.58 -3.85 -6.46; N -2.96 -2.32 8.73; Ti 4.53 3.82 7.48; N 3.06 -2.31 8.74; W -2.25 3.35 -8.71; W 2.28 3.36 -8.74; N 3.01 2.93 8.68; N 4.55 0.28 8.68; W -4.47 -0.56 -8.74; Ti 0.06 -0.56 9.94; Si 4.54 2.05 -8.80; Ti -1.51 2.05 9.88; Ti 1.56 2.05 9.89; Si -4.42 -3.17 -8.69; Ti -2.98 -0.56 9.85; Ti 3.06 -0.54 9.89; Ti -1.44 -3.20 9.85; Ti 1.55 -3.21 9.88; Ti 4.53 2.05 9.64; Si -1.09 -1.23 -10.81; N 6.05 2.93 8.67; W -1.09 1.39 -10.97; Si 1.15 0.07 -11.08; W 1.19 -2.52 -10.97; Ti -4.47 -3.19 9.97; Si 1.11 2.77 -11.11; Si -3.33 0.05 -11.09; W 3.42 1.40 -11.02; W -3.31 -2.52 -10.94; Si -1.08 -3.81 -11.09; Si -3.30 2.74 -11.11; Si -5.56 -1.28 -11.11; Si -5.55 -3.82 -10.78"}, "run_times": ["relaxations with the learned potential PET-MAD, which propose the guest's sites, 3 runs (81 to 135 atoms): 84 to 238 s each on 16 vCPUs (AMD EPYC).", "r²SCAN relaxation, 12 runs (81 to 135 atoms): 75 to 2,458 s each on 8 vCPUs (AMD EPYC, AMD EPYC 9755, Intel Xeon).", "r²SCAN single point, with a search for lower electronic states, in the DFT code, 4 runs (81 atoms): 194 to 956 s each on 8 vCPUs (AMD EPYC, Intel Xeon).", "PBEsol stresses of the perfect crystal, for its lattice, in the DFT code (3 atoms): 22 s on 16 vCPUs (AMD EPYC).", "PBEsol single point, with a search for lower electronic states, in the DFT code, 4 runs (81 atoms): 87 to 263 s each on 8 vCPUs (AMD EPYC, Intel Xeon).", "RPBE stresses of the perfect crystal, for its lattice, in the DFT code (3 atoms): 25 s on 16 vCPUs (AMD EPYC).", "RPBE single point, with a search for lower electronic states, in the DFT code, 4 runs (81 atoms): 119 to 252 s each on 8 vCPUs (AMD EPYC, Intel Xeon).", "r²SCAN single point, with a search for lower electronic states, in the DFT code, 5 runs (135 atoms): 456 to 1,448 s each on 16 vCPUs (AMD EPYC, Intel Xeon).", "PBEsol single point, with a search for lower electronic states, in the DFT code, 2 runs (135 atoms): 280 to 356 s each on 16 vCPUs (AMD EPYC, Intel Xeon).", "RPBE single point, with a search for lower electronic states, in the DFT code, 2 runs (135 atoms): 218 to 429 s each on 16 vCPUs (AMD EPYC).", "r²SCAN relaxation, 3 runs (135 atoms): 1,270 to 2,493 s each on 16 vCPUs (AMD EPYC, AMD EPYC 9R45, Intel Xeon).", "r²SCAN relaxation, 3 runs (135 to 432 atoms): 18 to 47 s each on one H100.", "r²SCAN single point, with a search for lower electronic states, in the DFT code (135 atoms): 134 s on one H200.", "r²SCAN single point, with a search for lower electronic states, in the DFT code, 4 runs (135 to 432 atoms): 40 to 178 s each on one H100.", "PBEsol single point, with a search for lower electronic states, in the DFT code, 4 runs (135 to 432 atoms): 21 to 54 s each on one H100.", "PBEsol single point, with a search for lower electronic states, in the DFT code (135 atoms): 50 s on one H200.", "RPBE single point, with a search for lower electronic states, in the DFT code, 4 runs (135 to 432 atoms): 25 to 58 s each on one H100.", "RPBE single point, with a search for lower electronic states, in the DFT code (135 atoms): 58 s on one H200."]}